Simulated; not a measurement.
{"step": "SiH2* → SiH* + H*", "face": "ScSi(010)", "about": "Part of a network of reactions for the thermal atomic layer deposition of ScSi on itself. The slab was cut from the crystal at rev-vdW-DF2's lattice (a = 3.975, b = 9.870, c = 3.658 Å), and is 7.6 Å thick, with its lowest 50% of atoms held and Sc and Si outermost. In rev-vdW-DF2 it had the lowest surface energy of 26 endings of 9 low-index faces that aren't polar, each in its smallest cell, at chemical potentials midway between those of the film's equilibria with its two neighbouring solids. In rev-vdW-DF2's tests of this slab with Cl, CO and an adatom, a finer k-mesh than the energies' moved an energy of adsorption by up to 0.01 eV (0.6%), a wider cell (where the site was the same) by 0.007 eV (0.3%), and more held layers by 0.02 eV (1.1%), where the percentages are of those energies' mean size. Its low work function can bring the program's warning of density in the vacuum, but 7.5 Å more vacuum moved the energies of HN(CH₃)₂, CH₃ and Br by at most 0.001 eV (0.1% of their binding).", "method": "Plane-wave PAW DFT in our DFT code. rev-vdW-DF2 made the structures and vibrations, from starts that learned potentials proposed, and r²SCAN+rVV10, optB88-vdW and RPBE are single points on those structures. optB88-vdW is close kin to rev-vdW-DF2, so their agreement shows little, and RPBE has no dispersion, so it binds large fragments too weakly. A star marks what is adsorbed. Each fragment is alone in its cell on a clean face, where a film that grows is crowded and rough. Energies are electronic, with no zero-point energy unless they say so. The slab is Sc32Si32, with its lowest 32 atoms held, in a cell of 1.16 nm² by 22.5 Å, with a dipole correction. Its k-mesh is 2×2 shifted for structures and 3×3 for energies, which are extrapolated from a Gaussian smearing of 0.2 eV. Each energy had a search for lower electronic states. rev-vdW-DF2's also tested for a magnet, and the other methods have spin only where it found one. Wavenumbers are with the slab held still, so by the reduced mass the stretch of a bond to one of its atoms is too low, by up to about half where that atom is much the lighter. Reactants and products are each at their lowest found, and apart, from runs that aren't among those timed here. Atoms count as bonded within 1.22 times the sum of their covalent radii plus 0.1 Å, and hollows of different stacking aren't told apart.", "search": "The learned potential PET-MAD began 18 scans and 40 guesses with the bonds half made, and refined the lowest, which it also tried at 24 other places. Another learned potential climbed from 32 copies of the lowest tops. DFT tried 3 of the lowest paths, and a lower one may exist. Moves between sites and conformers are taken to be faster than the step. One calculator jumped between all these structures, which is the likely cause of any warning on its trajectory's energy.", "known_errors": ["Against 15 barriers of small molecules on Ru, Rh, Ir and NiAl, derived from measurements (three are those of functionals that match molecular beams, one of them RPBE), the mean absolute error was 0.41 eV (46% of the mean size) in rev-vdW-DF2, 0.50 (55%) in r²SCAN+rVV10, 0.35 (39%) in optB88-vdW and 0.16 (18%) in RPBE. On average rev-vdW-DF2 put the 7 from the gas 0.56 eV (77%) too low, the 5 splittings on the surface 0.29 eV (31%) too low and the 3 recombinations 0.28 eV (22%) too high. In rev-vdW-DF2, 29 differences between them of over 0.2 eV (0.87 on average) were 58% off, and 86% had the right sign. So rev-vdW-DF2 missed our pass mark (0.2 eV and 25%, with differences under 50% off and 85% right in sign). RPBE met it. Trends between faces are barely tested. No measured case had a halogen, a precursor or a large ligand, or was on Mo or a silicide.", "A random 162 steps were searched again on PET-MAD alone, about three times as hard and from another seed. In rev-vdW-DF2 its top was over 0.1 eV lower (about 14% of a typical barrier) in 24, and that much higher in 11. Only 10 of the lower ones were converged saddles that lead to the products, and those were at most 0.5 eV lower.", "As a test of the program alone, VASP made r²SCAN+rVV10 single points on the same structures for 1099 steps of smaller fragments without spin. Its barriers differed from our DFT code's by a mean 0.004 eV (0.6% of their mean size), and by at most 0.03."], "outcome": "The top is a saddle that was converged on DFT's forces, with a negative curvature along its mode. DFT relaxations from its two sides gave the structures before and after it. Those could stop at 0.05 eV/Å, so either may be a shelf and no true minimum.", "top_above_the_reactants_eV": {"rev-vdW-DF2": 0.2, "r²SCAN+rVV10": 0.22, "optB88-vdW": 0.22, "RPBE": 0.22, "range": "0.02 eV, 9% of their mean size (0.02 eV without RPBE)"}, "reaction_energy_eV": {"rev-vdW-DF2": -0.46, "r²SCAN+rVV10": -0.52, "optB88-vdW": -0.5, "RPBE": -0.5, "range": "0.06 eV, 12% of their mean size (0.06 eV without RPBE)", "signs": "agree"}, "rates": {"about": "By transition-state theory, at kT/h over the highest in free energy of the top and the two sides, with no tunnelling, diffusion or count of equivalent paths. Where two fragments meet, a constant is per site, and is to be multiplied by both coverages. The adsorbate's atoms vibrate harmonically on a rigid slab, with imaginary modes and those under 50 cm⁻¹ raised to that, which understates the entropy of what is loosely bound.", "°C": [200, 300, 400], "forward": {"rev-vdW-DF2_zero_point_change_to_the_top_eV": -0.04, "rev-vdW-DF2_prefactor_over_the_top_at_300_°C_per_s": "9.4e+12", "log10_rate_constant_per_s": {"rev-vdW-DF2": [11.2, 11.6, 11.8], "r²SCAN+rVV10": [11.0, 11.4, 11.7], "optB88-vdW": [11.1, 11.4, 11.7], "RPBE": [11.0, 11.4, 11.7], "range": [0.2, 0.2, 0.1], "range_without_RPBE": [0.2, 0.2, 0.1]}}, "backward": {"rev-vdW-DF2_zero_point_change_to_the_top_eV": -0.04, "rev-vdW-DF2_prefactor_over_the_top_at_300_°C_per_s": "7.0e+12", "log10_rate_constant_per_s": {"rev-vdW-DF2": [6.2, 7.4, 8.2], "r²SCAN+rVV10": [5.3, 6.7, 7.6], "optB88-vdW": [5.6, 6.9, 7.8], "RPBE": [5.5, 6.9, 7.8], "range": [0.9, 0.7, 0.6], "range_without_RPBE": [0.9, 0.7, 0.6]}}}, "in_rev-vdW-DF2": {"apart": {"SiH2*": "Si to 4 Sc and 1 Si; H to 2 Sc (×2)", "H*": "H to 2 Sc", "SiH*": "Si to 4 Sc and 1 Si"}, "along_the_path": {"before": {"eV_against_the_top_on_the_structures_mesh": 0.0, "parting_Si1–H2_Å": 1.83, "bonded": "Si to 4 Sc and 1 Si; H to 2 Sc (×2)"}, "top": {"eV_against_the_top_on_the_structures_mesh": 0.0, "parting_Si1–H2_Å": 2.05, "bonded": "Si to 4 Sc and 1 Si; H to 2 Sc (×2)"}, "after": {"eV_against_the_top_on_the_structures_mesh": -0.03, "parting_Si1–H2_Å": 2.41, "bonded": "Si to 4 Sc and 1 Si; H to 2 Sc and 1 Si"}}, "at_the_top": {"bonds_to_the_slab_Å": {"Si1–Si(s)": [2.37], "Si1–Sc(s)": [2.91, 2.91, 2.94, 2.94], "H2–Sc(s)": [2.07, 2.07], "H3–Sc(s)": [2.22, 2.22]}, "own_bonds_Å": {"Si1–H3": 1.71}, "bader_charge_e": -1.37, "bader_charges_e": {"Si1": -0.18, "H2": -0.53, "H3": -0.66}, "work_function_eV": {"clean": 2.93, "with_it": 3.45}, "d_band_centre_of_the_bonded_atoms_when_clean_eV": 1.38, "largest_move_of_a_slab_atom_Å": 0.38, "wavenumbers_cm-1": "182i 170 203 295 617 692 745 1050 1177", "structure_Å": "Si1 0.00 0.00 1.57; H2 1.34 1.45 1.03; H3 -1.15 -1.24 1.34; Si(s) -0.01 -0.01 -0.80; Sc(s) -0.19 2.52 0.13; Sc(s) -2.56 -0.03 0.13; Sc(s) 0.18 -2.55 0.13; Sc(s) 2.53 0.02 0.13"}}, "run_times": ["a search for a fragment's poses with the learned potential PET-MAD (67 atoms): 77 s on 16 vCPUs (Intel Xeon).", "a search for a step's saddles with the learned potential PET-MAD (67 atoms): 186 s on 16 vCPUs (AMD EPYC).", "rev-vdW-DF2 search for a saddle and its ends in our DFT code, with the learned potential PET-MAD choosing the steps (67 atoms): 1,382 s on 16 vCPUs (Intel Xeon).", "rev-vdW-DF2 relaxation of a slab in our DFT code (64 atoms): 66 s on 16 vCPUs (Intel Xeon).", "rev-vdW-DF2 single point on a slab in our DFT code, with a search for lower electronic states, 3 runs (64 to 67 atoms): 38 to 381 s each on 16 vCPUs (AMD EPYC, Intel Xeon).", "r²SCAN+rVV10 single point on a slab in our DFT code, with a search for lower electronic states, 2 runs (64 to 67 atoms): 84 to 267 s each on 16 vCPUs (AMD EPYC, Intel Xeon).", "optB88-vdW single point on a slab in our DFT code, with a search for lower electronic states, 2 runs (64 to 67 atoms): 43 to 47 s each on 16 vCPUs (AMD EPYC).", "RPBE single point on a slab in our DFT code, with a search for lower electronic states, 2 runs (64 to 67 atoms): 60 to 86 s each on 16 vCPUs (Intel Xeon).", "searches for saddles and their ends with a learned potential, and not DFT (67 atoms): 19 s on one shared H100.", "rev-vdW-DF2 force constants of an adsorbate by finite differences in our DFT code (67 atoms): 471 s on 16 vCPUs (Intel Xeon)."]}